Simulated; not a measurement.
{"subject": "Diffusion of one Nb adatom at a close-packed step of W(110)", "series": ["Adatoms at a close-packed step of W(110), in which the adatom changes", "Nb adatoms at a close-packed step of metals' bcc (110) faces, in which the substrate's metal changes"], "substrate": "The cell has W₈₀ and one adatom, in 10.95 × 11.83 Å at 90°, and is 24.8 Å high. It was cut from the bcc crystal (a = 3.162 Å in r²SCAN+rVV10), with close-packed rows along x, and its lowest 40 atoms are held. The slab is the vicinal (5 4 1) face, whose straight steps have no kinks and lie only four or five rows apart. The clean slab was relaxed in each semilocal method, also from one random shake, which found nothing lower by over 0.02 eV. No other reconstruction was tried, whatever the real face does.", "method": {"r²SCAN+rVV10": "Plane-wave PAW in the DFT code, with a cutoff of 450 eV (the middle of a smooth one), 3 × 3 k-points centred on Γ, Gaussian smearing of 0.15 eV extrapolated to zero, and a dipole correction. Sites and saddles were run without spin, unless a test of each found a lower magnetic state. Each site and saddle is converged to 0.03 eV/Å on DFT's own forces, and each saddle's DFT curvature along its path is negative or nearly zero, unless a doubt says otherwise. Forces had an SCF tolerance of 1e-6 eV an atom, which is looser than the default. Each energy had the default, and the program's search for lower electronic states. In a magnetic slab that search keeps the order of the slab's moments.", "PBEsol": "Converged in the same way at its own lattice constant (-0.2%), with a cutoff of 420 eV. Its points began at r²SCAN+rVV10's, and it had no search of its own for other sites or paths.", "RPBE": "Converged in the same way at its own lattice constant (+1.1%), with a cutoff of 420 eV. Its points began at r²SCAN+rVV10's, and it had no search of its own for other sites or paths.", "search": "The learned potential PET-MAD-S v1.6.0, corrected to this case's 31 r²SCAN+rVV10 points, proposed the structures. From 25 unlike places it found 5 sites and traced 3 paths between sites, and 2 exchanges with one surface atom, of which DFT followed the lowest if it came within about 0.6 eV of the hops. Every energy here is DFT's, but which sites a saddle joins, and the stability of each point in other directions, rest on that corrected potential.", "left_out": "The energies have no zero-point or thermal part, and no spin–orbit coupling. The cell is neutral, and the surface has no defects but those named."}, "known_errors": ["Against 5 measured barriers along steps, r²SCAN+rVV10's median error is 35% (0.27 eV), and against 10 measured Ehrlich–Schwoebel barriers it is 0.15 eV (120% of their mean size), with 0.68 eV the worst. PBEsol's are 39% and 136%, and RPBE's 30% and 98%. Always guessing the median measured value would err by 18% and 0.05 eV (44%), so both miss our marks. It was noticed afterwards that one measured descent probably counts from a trap at the step's brink. Counted so, r²SCAN+rVV10's median error falls to 0.10 eV (85%), which still misses. Real steps have kinks, at which descent can be easier. On flat faces, mostly of metals, r²SCAN+rVV10's barriers have a median error of 26% against 87 measurements, which misses our mark of 20%.", "Against 26 measured adsorption energies of metal atoms, nearly all on metals, r²SCAN+rVV10's median error is 26% (0.53 eV; always guessing the measured median gives 15%), and it binds too strongly in 21. That misses our mark of 10%.", "A harder search from other starts, begun on another potential, was made for 7 random cases of this sort (1 slower one had not ended, and may do worse). It changed none of 27 barriers by over 0.03 eV, and 1 more had a value in only one of the searches. Rearranged structures are only met by chance, and it met one over 0.1 eV below the usual search's lowest in none of those cases.", "In 4 random cases at steps, one more layer with a finer k-mesh and more vacuum changed barriers by a mean of 0.02 eV (4% of their mean size) and at most 0.05 eV, and adsorption energies by a mean of 0.01 eV (1% or less of their mean size) and at most 0.01 eV. It changed one case's Ehrlich–Schwoebel barriers by more, from +0.09 to -0.06 eV by a hop, and from -0.07 to -0.16 by exchange. Wider terraces weren't tried. "], "meanings": "An adsorption energy is from the clean slab and the free atom, and is negative where the atom binds. The terrace's hop runs along the step, between the first and second rows behind the edge's own. A barrier for descending counts from the lowest site at the brink, or from the terrace's if the brink has none. An Ehrlich–Schwoebel barrier is the descent's saddle less that of the terrace's hop. In an exchange the adatom takes the place of an atom of the edge, and pushes it out to the step's foot. Exchange on the terrace and along the foot isn't covered, though on some (100) faces it is the terrace's easier move.", "doubts": ["Some of these results are doubtful; see the notes after them."], "energies_eV": {"barrier for hopping on the terrace": {"r²SCAN+rVV10": 0.658, "PBEsol": 0.689, "RPBE": 0.647}, "barrier for hopping along the step's foot": {"r²SCAN+rVV10": 0.726, "PBEsol": 0.71, "RPBE": 0.681}, "barrier for descending by a hop": {"r²SCAN+rVV10": 1.977, "PBEsol": 1.94, "RPBE": 1.813}, "Ehrlich–Schwoebel barrier, by a hop": {"r²SCAN+rVV10": 1.814, "PBEsol": 1.715, "RPBE": 1.619}, "barrier for descending by exchange": {"r²SCAN+rVV10": 1.467, "PBEsol": 1.319, "RPBE": 1.356}, "Ehrlich–Schwoebel barrier, by exchange": {"r²SCAN+rVV10": 1.305, "PBEsol": 1.094, "RPBE": 1.162}, "energy at the step's foot, from the terrace": {"r²SCAN+rVV10": -0.749, "PBEsol": -0.773, "RPBE": -0.601}, "adsorption energy at the step's foot": {"r²SCAN+rVV10": -7.163, "PBEsol": -7.988, "RPBE": -6.695}}, "agreement_between_methods": ["The barrier for hopping along the step's foot spans 0.045 eV among these 3 methods, or 6% of their mean size.", "The adsorption energy at the step's foot spans 1.293 eV among these 3 methods, or 18% of their mean size.", "Of descent by a hop and descent by exchange, descent by exchange is lower in r²SCAN+rVV10, PBEsol and RPBE.", "They agree on the sign of each energy that more than one of them gives."], "rates_per_second": {"about": "At 25, 100, 250 and 400 °C, for crossing one copy of that saddle from the site that its barrier counts from, by transition-state theory with no tunnelling or recrossing. Every method takes r²SCAN+rVV10's prefactors, which treat the adatom alone, on a held slab, as a quantum harmonic oscillator. The prefactors haven't been checked against measurements, and an error of 0.1 eV in a barrier changes a rate 49-fold at 25 °C and 5.6-fold at 400 °C.", "hopping on the terrace": {"prefactor": "1.8e12, 1.8e12, 1.8e12, 1.8e12 (from vibrations of 1.7, 4.1 and 7.2 THz at the site, and 3.8 and 7.3 THz across the saddle)", "r²SCAN+rVV10": "1.4e1, 2.3e3, 8.2e5, 2.1e7", "PBEsol": "4.1e0, 8.9e2, 4.1e5, 1.2e7", "RPBE": "2.1e1, 3.3e3, 1.0e6, 2.6e7", "fastest_over_slowest": "5.1, 3.7, 2.5, 2.1"}, "hopping along the step's foot": {"prefactor": "2.9e12, 2.9e12, 2.8e12, 2.8e12 (from vibrations of 2.6, 3.8 and 6.6 THz at the site, and 3.5 and 6.6 THz across the saddle)", "r²SCAN+rVV10": "1.5e0, 4.5e2, 2.9e5, 1.0e7", "PBEsol": "2.9e0, 7.3e2, 4.1e5, 1.4e7", "RPBE": "8.8e0, 1.8e3, 7.8e5, 2.3e7", "fastest_over_slowest": "5.8, 4.1, 2.7, 2.2"}, "descending by a hop": {"prefactor": "3.0e12, 3.0e12, 3.0e12, 3.0e12 (from vibrations of 2.2, 3.7 and 7.0 THz at the site, and 3.1 and 6.2 THz across the saddle)", "r²SCAN+rVV10": "1.2e-21, 6.0e-15, 2.7e-7, 4.7e-3", "PBEsol": "4.9e-21, 1.9e-14, 6.1e-7, 8.9e-3", "RPBE": "6.8e-19, 9.8e-13, 1.0e-5, 7.9e-2", "fastest_over_slowest": "5.9e2, 1.6e2, 38, 17"}, "descending by exchange": {"prefactor": "1.8e12, 1.8e12, 1.8e12, 1.8e12 (assumed to be that for hopping on the terrace, so these rates may be tenfold off or more)", "r²SCAN+rVV10": "2.9e-13, 2.8e-8, 1.3e-2, 1.9e1", "PBEsol": "9.1e-11, 2.8e-6, 3.5e-1, 2.4e2", "RPBE": "2.2e-11, 8.7e-7, 1.6e-1, 1.3e2", "fastest_over_slowest": "3.2e2, 1.0e2, 27, 13"}}, "sites_and_saddles_in_r²SCAN+rVV10": {"terrace site": {"nearest_neighbours_A": "1 W at 2.52, 1 W at 2.53, 1 W at 2.82, 1 W at 2.92", "distance_beyond_the_edge's_row_A": -3.81, "height_over_the_edge's_row_A": 2.02, "most_displaced_atom_of_the_slab": "W, by 0.11 Å", "adatom's_Bader_charge_e": 0.4, "adatom's_Hirshfeld_moment_muB": 0.0, "change_in_the_work_function_eV": -0.57, "atoms_around_the_adatom_A": "Nb 0.00 0.00 0.00; W 0.97 0.87 -2.16; W -0.87 -1.69 -1.67; W -1.77 0.84 -2.03; W 1.85 -1.60 -1.59; W 0.02 -0.84 -4.05"}, "saddle on the terrace": {"energy_over_the_terrace_site_eV": 0.658, "nearest_neighbours_A": "1 W at 2.46, 1 W at 2.47", "distance_beyond_the_edge's_row_A": -3.76, "height_over_the_edge's_row_A": 2.07, "most_displaced_atom_of_the_slab": "W, by 0.10 Å", "adatom's_Bader_charge_e": 0.43, "adatom's_Hirshfeld_moment_muB": 0.02, "change_in_the_work_function_eV": -0.55, "adatom's_rough_share_of_the_motion_along_the_path": 0.96, "atoms_around_the_adatom_A": "Nb 0.00 0.00 0.00; W 0.42 -1.70 -1.74; W -0.49 0.95 -2.23; W 2.21 0.88 -2.13; W -2.26 -1.57 -1.66; W 3.16 -1.61 -1.68; W -3.22 0.92 -2.14"}, "site at the brink": {"energy_over_the_terrace_site_eV": 0.495, "nearest_neighbours_A": "2 W at 2.52, 1 W at 2.70", "distance_beyond_the_edge's_row_A": -1.35, "height_over_the_edge's_row_A": 1.98, "most_displaced_atom_of_the_slab": "W, by 0.09 Å", "adatom's_Bader_charge_e": 0.39, "adatom's_Hirshfeld_moment_muB": 0.01, "change_in_the_work_function_eV": -0.52, "atoms_around_the_adatom_A": "Nb 0.00 0.00 0.00; W 1.12 0.79 -2.11; W -0.69 -1.75 -1.68; W -1.63 0.77 -2.00; W 2.02 -1.67 -1.64; W 0.15 -0.95 -3.99; W 0.14 3.29 -2.55; W -3.42 -1.68 -1.68"}, "saddle of the descent by a hop": {"energy_over_the_terrace_site_eV": 2.472, "nearest_neighbours_A": "2 W at 2.42", "distance_beyond_the_edge's_row_A": 0.82, "height_over_the_edge's_row_A": 1.74, "most_displaced_atom_of_the_slab": "W, by 0.10 Å", "adatom's_Bader_charge_e": 0.35, "adatom's_Hirshfeld_moment_muB": 0.01, "change_in_the_work_function_eV": -0.49, "adatom's_rough_share_of_the_motion_along_the_path": 0.96, "atoms_around_the_adatom_A": "Nb 0.00 0.00 0.00; W 1.43 0.50 -1.88; W -1.50 0.49 -1.84; W 0.37 2.97 -2.23; W 0.32 -1.35 -3.57; W -0.53 1.24 -4.14"}, "saddle of the descent by exchange": {"energy_over_the_terrace_site_eV": 1.962, "nearest_neighbours_A": "1 W at 2.37, 1 W at 2.62, 1 W at 2.65, 1 W at 2.81", "distance_beyond_the_edge's_row_A": -0.83, "height_over_the_edge's_row_A": 1.41, "most_displaced_atom_of_the_slab": "W, by 0.99 Å, with its neighbours 1 Nb at 2.37, 1 W at 2.44, 1 W at 2.76 Å", "adatom's_Bader_charge_e": 0.32, "adatom's_Hirshfeld_moment_muB": 0.0, "change_in_the_work_function_eV": -0.43, "adatom's_rough_share_of_the_motion_along_the_path": 0.21, "atoms_around_the_adatom_A": "Nb 0.00 0.00 0.00; W -0.51 -2.06 -1.06; W 1.39 1.51 -1.64; W -1.44 1.49 -1.64; W 2.29 -1.08 -1.22; W 0.33 -0.37 -3.36; W -3.18 -1.09 -1.25"}, "site at the step's foot": {"energy_over_the_terrace_site_eV": -0.749, "nearest_neighbours_A": "1 W at 2.52, 1 W at 2.73, 1 W at 2.78, 1 W at 2.94", "distance_beyond_the_edge's_row_A": 2.62, "height_over_the_edge's_row_A": -0.05, "most_displaced_atom_of_the_slab": "W, by 0.11 Å", "adatom's_Bader_charge_e": 0.47, "adatom's_Hirshfeld_moment_muB": 0.0, "cell's_moment_muB": 0.1, "change_in_the_work_function_eV": -0.24, "atoms_around_the_adatom_A": "Nb 0.00 0.00 0.00; W 0.71 0.80 -2.28; W -1.14 -1.74 -1.76; W -1.08 2.53 -0.41; W 1.58 -1.75 -1.74; W 1.65 2.55 -0.44; W -2.06 0.76 -2.15; W 3.43 0.77 -2.18"}, "saddle along the step's foot": {"energy_over_the_terrace_site_eV": -0.024, "nearest_neighbours_A": "1 W at 2.48, 1 W at 2.63, 1 W at 2.66", "distance_beyond_the_edge's_row_A": 2.56, "height_over_the_edge's_row_A": -0.03, "most_displaced_atom_of_the_slab": "W, by 0.14 Å", "adatom's_Bader_charge_e": 0.47, "adatom's_Hirshfeld_moment_muB": -0.01, "change_in_the_work_function_eV": -0.2, "adatom's_rough_share_of_the_motion_along_the_path": 0.95, "atoms_around_the_adatom_A": "Nb 0.00 0.00 0.00; W -0.42 0.75 -2.32; W 0.50 -1.86 -1.79; W 0.60 2.56 -0.39; W 2.32 0.71 -2.16; W -2.14 2.52 -0.44; W -2.21 -1.81 -1.76; W -3.14 0.70 -2.15; W 3.24 -1.81 -1.79; W 3.30 2.52 -0.43"}}, "clean_surface": {"work_function_eV": {"r²SCAN+rVV10": 4.75, "PBEsol": 4.71, "RPBE": 4.47}, "largest_Hirshfeld_moment_of_an_atom_muB": {"r²SCAN+rVV10": 0.26, "PBEsol": 0.0, "RPBE": 0.0}}, "free_atom": {"moment_muB": {"r²SCAN+rVV10": 5.0, "PBEsol": 5.0, "RPBE": 5.0}, "has_fractional_occupations_in": ["PBEsol"]}, "notes_on_the_results": {"doubts": ["The clean slab is magnetic in r²SCAN+rVV10 (up to 0.26 μB on an atom), but not in PBEsol and RPBE. That magnetism may be an error of the functional, which its values then carry."]}, "run_times": ["r²SCAN+rVV10 relaxation of a bulk metal in the DFT code (1 atoms): 9 s on 8 vCPUs (AMD EPYC).", "r²SCAN+rVV10 relaxation of a clean slab (80 atoms): 2,432 s on 16 vCPUs (AMD EPYC).", "search for sites and paths on the learned potential PET-MAD-S v1.6.0 (81 atoms): 400 s on 8 vCPUs (AMD EPYC).", "r²SCAN+rVV10 single points that steer the search in the DFT code, 5 runs (81 atoms): 28 to 62 s each on one H100.", "search for sites and paths on the learned potential PET-MAD-S v1.6.0, corrected to the DFT points so far, 2 runs (81 atoms): 236 to 337 s each on 8 vCPUs (AMD EPYC, Intel Xeon).", "r²SCAN+rVV10 points that settle a minimum, and its search for lower states, in the DFT code, 3 runs (81 atoms): 100 to 127 s each on one H100.", "r²SCAN+rVV10 points that settle a saddle, and its search for lower states, in the DFT code, 4 runs (81 atoms): 121 to 140 s each on one H100.", "r²SCAN+rVV10 single point of a clean slab, with the search for lower states, in the DFT code (80 atoms): 2,978 s on 16 vCPUs (AMD EPYC).", "r²SCAN+rVV10 states of a free atom in the DFT code (1 atoms): 89 s on 8 vCPUs (AMD EPYC).", "r²SCAN+rVV10 single points for the adatom's vibrations in the DFT code, 6 runs (81 atoms): 49 to 58 s each on one H100.", "PBEsol relaxation of a bulk metal in the DFT code (1 atoms): 8 s on 8 vCPUs (AMD EPYC).", "PBEsol relaxation of a clean slab, 2 runs (80 atoms): 50 to 360 s each on 16 vCPUs (AMD EPYC).", "PBEsol single point of a clean slab, with the search for lower states, in the DFT code (80 atoms): 309 s on 16 vCPUs (AMD EPYC).", "PBEsol states of a free atom in the DFT code (1 atoms): 28 s on 8 vCPUs (AMD EPYC).", "PBEsol points that settle a minimum, and its search for lower states, in the DFT code, 3 runs (81 atoms): 34 to 50 s each on one H100.", "PBEsol points that settle a saddle, and its search for lower states, in the DFT code, 4 runs (81 atoms): 32 to 41 s each on one H100.", "RPBE relaxation of a bulk metal in the DFT code (1 atoms): 7 s on 8 vCPUs (AMD EPYC).", "RPBE relaxation of a clean slab, 2 runs (80 atoms): 54 to 325 s each on 16 vCPUs (AMD EPYC).", "RPBE single point of a clean slab, with the search for lower states, in the DFT code (80 atoms): 349 s on 16 vCPUs (AMD EPYC).", "RPBE states of a free atom in the DFT code (1 atoms): 17 s on 8 vCPUs (AMD EPYC).", "RPBE points that settle a minimum, and its search for lower states, in the DFT code, 3 runs (81 atoms): 32 to 47 s each on one H100.", "RPBE points that settle a saddle, and its search for lower states, in the DFT code, 4 runs (81 atoms): 38 to 59 s each on one H100."]}